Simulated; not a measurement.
{"formula": "Li2MnI5", "space_group": "Cm", "property": "orbital make-up of the electronic states", "method": {"name": "r²SCAN+U+rVV10 (U = 1.7 eV on Mn), with Löwdin's projections of the states", "program": "our DFT code", "known_error": "In our tests on eleven compounds of Cr to Ni, VASP's U, which acts on other orbitals than our DFT code's, gave the d states 1 to 9 points more of the valence edge, in one made the lowest empty state another band's, and moved the d states' centre up by up to 0.4 eV and the anion's p down by up to 0.6 in the five where those were compared, while another choice of orbitals often changes a share by 10 to 60% of itself."}, "notes": ["Our DFT code projects the states on free atoms' orbitals, made orthogonal by Löwdin's method, and our own script averages over energy, so counts and shares are approximate.", "A shell's centre is the mean energy of the middle 80% of its filled states, over all its element's atoms, and its marks are the means around their 10% and 90% points. Its count includes its share of the bonds, so a formally empty shell has one too.", "Energies are from the valence-band top, and states are counted down to −12 eV, or −17 for I 5p. A shell may have gaps between its marks, so its centre is a mean and needn't be a level. Weight in a distant band can pull a mark far out, and the centre too.", "The U lowers the filled states of the shell that it acts on and raises the empty ones, so these figures depend on its size.", "The shares of the highest filled and the lowest empty state are means over any states that are degenerate with them. Those within 0.3 eV can differ, since a flatter band nearby can outweigh that state.", "The rest of the states lies in shells that aren't named, such as most elements' outer s, or in no orbital, as between the atoms. Most metals' empty p shells aren't projected on, so their neighbours' counts and shares take in part of that weight.", "These states are calculated without spin–orbit coupling, which would split I 5p, and could mix or swap the make-up of the band edges.", "The remaining notes are on the crystal's structure and ground state.", "In our tests on five chlorides and bromides, the gap in r²SCAN with a U was up to 1.5 eV too narrow.", "With spin–orbit coupling a gap in r²SCAN+U+rVV10 is usually too narrow, so it needn't be nearer the real one than the gap without.", "r²SCAN+U+rVV10 can choose the wrong magnetic order, or give one to a crystal that really has none."], "caution": "The crystal's structure or ground state is in some doubt; see the notes after the results.", "structure": {"cell": {"a": 11.365, "b": 9.051, "c": 6.687, "beta": 127.42}, "sites": [["Li", "4b", 0, 0.2087, 0], ["Mn", "2a", 0.1983, 0, 0.8025], ["I", "2a", 0.1909, 0, 0.374], ["I", "2a", 0.4976, 0, 0.1609], ["I", "2a", 0.906, 0, 0.5978], ["I", "4b", 0.2027, 0.2956, 0.8733]], "relaxed_in": "r²SCAN+U+rVV10 (U = 1.7 eV on Mn)", "starting_structure": "a calculated one from the Alexandria database"}, "values": {"filled_shells": {"Mn 3d": {"electrons_per_atom": 5.3, "centre_eV": -4.08, "lower_mark_eV": -4.5, "upper_mark_eV": -1.9}, "I 5p": {"electrons_per_atom": 5.5, "centre_eV": -1.62, "lower_mark_eV": -3.3, "upper_mark_eV": -0.5}}, "shares_within_0.3_eV_of_the_valence_band_top_percent": {"I 5p": 97, "Mn 3d": 2, "the rest": 1}, "shares_within_0.3_eV_of_the_conduction_band_bottom_percent": {"I 5p": 81, "Mn 3d": 16, "the rest": 3}, "shares_of_the_highest_filled_state_percent": {"I 5p": 100}, "shares_of_the_lowest_empty_state_percent": {"I 5p": 79, "Mn 3d": 18, "the rest": 4}}, "ground_state": {"method": "r²SCAN+U+rVV10", "program": "our DFT code", "energy_above_hull_meV_per_atom": 100, "magnetic_order": "antiferromagnetic", "kind_of_order_is_decided_in_this_method": false}, "notes_on_the_results": {"notes": ["The remaining notes are on the crystal's structure and ground state.", "The magnetic order is undecided, since the lowest states are too close to rank with confidence.", "The electrons with a U may settle in several states, and this is the lowest that a search found in this cell."]}, "run_times": {"this_property": ["Our DFT code, r²SCAN+U+rVV10 single point with density of states (16 atoms, 75 k-points, 384-point k-mesh for the density of states, spin-polarised): 5.1 min on 16 vCPUs (Intel Xeon)."]}}